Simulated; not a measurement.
{"formula": "MgHg3Se4", "space_group": "P-43m", "property": "infrared spectrum", "method": {"name": "r²SCAN+rVV10, from the harmonic vibrations at Γ and the Born charges, with the response to a field in r²SCAN", "program": "dft", "known_error": "In our tests of r²SCAN on 200 measured infrared and Raman lines of 41 crystals, half of the frequencies were within 1.6% and nine in ten within 7%, soft ones worst, but no intensity was compared with a measurement."}, "notes": ["By symmetry, the optical modes are A1 + E, seen in Raman spectra alone; 4T2, seen in both Raman and infrared spectra; and 2T1, seen in neither.", "Only a few kinds of bond are examined in naming a mode's motion, so it may also stretch others.", "The lines are at their harmonic, transverse frequencies. Stability away from Γ wasn't calculated. Intensities are areas, averaged over directions and for a mole of the formula as it's written. A relative one has the largest as 100, and is null where symmetry forbids the line. Only the main shares of the kinetic energy are given.", "The remaining notes are on the crystal's structure and ground state.", "The ground state's two gaps alone don't show whether spin–orbit coupling has inverted the bands."], "caution": "Some of these results are doubtful; see the notes after them.", "structure": {"cell": {"a": 6.089}, "sites": [["Mg", "1a", 0, 0, 0], ["Hg", "3c", 0, 0.5, 0.5], ["Se", "4e", 0.2437, 0.2437, 0.2437]], "relaxed_in": "r²SCAN+rVV10", "starting_structure": "a calculated one, made by putting other elements into a structure from the Materials Project or the Crystallography Open Database and relaxing it with the learned potential PET-OMat"}, "values": {"infrared_active_lines": 4, "strongest_line_cm-1": null}, "ground_state": {"method": "r²SCAN+rVV10", "program": "dft", "energy_above_hull_meV_per_atom": 37, "magnetic_order": "none"}, "notes_on_the_results": {"notes": ["In r²SCAN+rVV10 the least direct gap is only 0.29 eV, under our limit of 0.3 eV, below which the response to a field may not be converged. So the spectrum's numbers are only as calculated, and none but the number of lines counts as a value.", "The second strongest line, at 116 cm⁻¹, is 94% as strong as the strongest, so a small error could make them change places.", "The Born charges, as means over directions and each element's atoms, are 1.83 for Mg, 2.90 for Hg and −2.63 for Se. A flat surface's strongest phonon polariton, at which the permittivity is −1, lies at 164 cm⁻¹, and comes from lines of lower frequency than the one at 279 cm⁻¹.", "The lowest frequency is too near zero to tell whether the crystal would distort, since for such a vibration a real one under 20 cm⁻¹ can't be told from an imaginary one.", "The highest longitudinal wave lies at 289 cm⁻¹.", "Spin–orbit coupling may invert the bands, and these values, which leave it out, could then be far off.", "The remaining notes are on the crystal's structure and ground state.", "In r²SCAN+rVV10, a gap as narrow as this crystal's is often half the real one, or less."]}, "run_times": {"this_property": ["r²SCAN+rVV10 finite-difference Γ-point phonons with their ground state, 2 runs (8 atoms): 59 s (256 k-points) and 2.2 min (686 k-points) on 16 vCPUs (AMD EPYC).", "r²SCAN DFPT permittivity and Born charges with their ground state (8 atoms, 256 k-points, further k-points of its own for the field's response): 1.9 min on 4 vCPUs (Intel Xeon 6975P-C).", "Together these used 58 vCPU-minutes."]}}